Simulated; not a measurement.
{"step": "(CH3)2NNH2* → CH3N(CH2)NH2* + H*", "face": "Cu(111)", "about": "Part of a network of reactions for the thermal atomic layer deposition of Cu on itself. The slab was cut from the crystal at rev-vdW-DF2's lattice (a = 3.608 Å), and is 6.2 Å thick, with its lowest 50% of atoms held. In rev-vdW-DF2's tests of this slab with Cl, CO and an adatom, a finer k-mesh than the energies' moved an energy of adsorption by up to 0.02 eV (1.4%), a wider cell (where the site was the same) by 0.03 eV (2.2%), and more held layers by 0.04 eV (3.0%), where the percentages are of those energies' mean size.", "method": "Plane-wave PAW DFT in our DFT code. rev-vdW-DF2 made the structures and vibrations, from starts that learned potentials proposed, and r²SCAN+rVV10, optB88-vdW and RPBE are single points on those structures. optB88-vdW is close kin to rev-vdW-DF2, so their agreement shows little, and RPBE has no dispersion, so it binds large fragments too weakly. A star marks what is adsorbed. Each fragment is alone in its cell on a clean face, where a film that grows is crowded and rough. Energies are electronic, with no zero-point energy unless they say so. The slab is Cu64, with its lowest 32 atoms held, in a cell of 0.90 nm² by 22.5 Å, with a dipole correction. Its k-mesh is 2×2 shifted for structures and 4×4 shifted for energies, which are extrapolated from a Gaussian smearing of 0.2 eV. Each energy had a search for lower electronic states. rev-vdW-DF2's also tested for a magnet, and the other methods have spin only where it found one. Wavenumbers are with the slab held still, so by the reduced mass the stretch of a bond to one of its atoms is too low, by up to about half where that atom is much the lighter. Reactants and products are each at their lowest found, and apart, from runs that aren't among those timed here. Free molecules and solids were relaxed in rev-vdW-DF2 too, in cells and meshes of their own, and each method has one cutoff for them and the slab. Atoms count as bonded within 1.22 times the sum of their covalent radii plus 0.1 Å, and hollows of different stacking aren't told apart.", "search": "The learned potential PET-MAD began 18 scans and 40 guesses with the bonds half made, and refined the lowest, which it also tried at 24 other places. Another learned potential climbed from 32 copies of the lowest tops. DFT tried 4 of the lowest paths, and a lower one may exist. Moves between sites and conformers are taken to be faster than the step. One calculator jumped between all these structures, which is the likely cause of any warning on its trajectory's energy.", "known_errors": ["Against 15 barriers of small molecules on Ru, Rh, Ir and NiAl, derived from measurements (three are those of functionals that match molecular beams, one of them RPBE), the mean absolute error was 0.41 eV (46% of the mean size) in rev-vdW-DF2, 0.50 (55%) in r²SCAN+rVV10, 0.35 (39%) in optB88-vdW and 0.16 (18%) in RPBE. On average rev-vdW-DF2 put the 7 from the gas 0.56 eV (77%) too low, the 5 splittings on the surface 0.29 eV (31%) too low and the 3 recombinations 0.28 eV (22%) too high. In rev-vdW-DF2, 29 differences between them of over 0.2 eV (0.87 on average) were 58% off, and 86% had the right sign. So rev-vdW-DF2 missed our pass mark (0.2 eV and 25%, with differences under 50% off and 85% right in sign). RPBE met it. Trends between faces are barely tested. No measured case had a halogen, a precursor or a large ligand, or was on Mo or a silicide.", "A random 162 steps were searched again on PET-MAD alone, about three times as hard and from another seed. In rev-vdW-DF2 its top was over 0.1 eV lower (about 14% of a typical barrier) in 24, and that much higher in 11. Only 10 of the lower ones were converged saddles that lead to the products, and those were at most 0.5 eV lower.", "As a test of the program alone, VASP made r²SCAN+rVV10 single points on the same structures for 1099 steps of smaller fragments without spin. Its barriers differed from our DFT code's by a mean 0.004 eV (0.6% of their mean size), and by at most 0.03."], "outcome": "The top is a saddle that was converged on DFT's forces, with a negative curvature along its mode. DFT relaxations from its two sides gave the structures before and after it. Those could stop at 0.05 eV/Å, so either may be a shelf and no true minimum.", "top_above_the_reactants_eV": {"rev-vdW-DF2": 1.16, "r²SCAN+rVV10": 1.21, "optB88-vdW": 1.23, "RPBE": 1.17, "range": "0.07 eV, 6% of their mean size (0.07 eV without RPBE)"}, "top_above_the_free_molecule_eV": {"rev-vdW-DF2": 0.26, "r²SCAN+rVV10": 0.02, "optB88-vdW": 0.27, "RPBE": 1.37, "range": "1.35 eV, 281% of their mean size (0.25 eV without RPBE)", "signs": "too near zero to tell"}, "reaction_energy_eV": {"rev-vdW-DF2": 0.58, "r²SCAN+rVV10": 0.41, "optB88-vdW": 0.66, "RPBE": 0.77, "range": "0.36 eV, 60% of their mean size (0.25 eV without RPBE)", "signs": "agree"}, "rates": {"about": "By transition-state theory, at kT/h over the highest in free energy of the top and the two sides, with no tunnelling, diffusion or count of equivalent paths. Where two fragments meet, a constant is per site, and is to be multiplied by both coverages. The adsorbate's atoms vibrate harmonically on a rigid slab, with imaginary modes and those under 50 cm⁻¹ raised to that, which understates the entropy of what is loosely bound.", "°C": [200, 300, 400], "forward": {"rev-vdW-DF2_zero_point_change_to_the_top_eV": -0.2, "rev-vdW-DF2_prefactor_over_the_top_at_300_°C_per_s": "8.6e+12", "log10_rate_constant_per_s": {"rev-vdW-DF2": [2.6, 4.5, 5.8], "r²SCAN+rVV10": [2.1, 4.1, 5.4], "optB88-vdW": [1.9, 3.9, 5.3], "RPBE": [2.5, 4.4, 5.7], "range": [0.7, 0.6, 0.5], "range_without_RPBE": [0.7, 0.6, 0.5]}}, "backward": {"rev-vdW-DF2_zero_point_change_to_the_top_eV": -0.06, "rev-vdW-DF2_prefactor_over_the_top_at_300_°C_per_s": "5.6e+13", "log10_rate_constant_per_s": {"rev-vdW-DF2": [8.0, 9.1, 9.9], "r²SCAN+rVV10": [5.7, 7.2, 8.3], "optB88-vdW": [8.1, 9.2, 9.9], "RPBE": [10.0, 10.7, 11.3], "range": [4.3, 3.5, 3.0], "range_without_RPBE": [2.4, 2.0, 1.6]}}, "from_the_gas": {"about": "Of an ideal gas that is trapped at every collision, and then either leaves or takes this step, on 15 sites a nm².", "collisions_per_site_and_s_at_10_Pa": [10000.0, 9500.0, 8700.0], "log10_chance_per_collision": {"rev-vdW-DF2": [-6.0, -5.6, -5.3], "r²SCAN+rVV10": [-3.5, -3.6, -3.5], "optB88-vdW": [-6.1, -5.7, -5.4], "RPBE": [-17.8, -15.4, -13.6], "range": [14.3, 11.8, 10.1], "range_without_RPBE": [2.6, 2.1, 1.9]}}}, "in_rev-vdW-DF2": {"apart": {"(CH3)2NNH2*": "N to 1 Cu (×2)", "CH3N(CH2)NH2*": "C to 1 Cu; N to 1 Cu (×2)", "H*": "H to 3 Cu"}, "along_the_path": {"before": {"eV_against_the_top_on_the_structures_mesh": -1.12, "parting_C1–H4_Å": 1.12, "bonded": "N to 1 Cu"}, "top": {"eV_against_the_top_on_the_structures_mesh": 0.0, "parting_C1–H4_Å": 1.92, "bonded": "H to 3 Cu; N to 1 Cu"}, "after": {"eV_against_the_top_on_the_structures_mesh": -0.29, "parting_C1–H4_Å": 2.64, "bonded": "C to 1 Cu; H to 3 Cu; N to 1 Cu"}}, "at_the_top": {"bonds_to_the_slab_Å": {"H4–Cu(s)": [1.67, 1.85, 1.85], "N10–Cu(s)": [2.2]}, "own_bonds_Å": {"C1–N5": 1.38, "N5–C6": 1.45, "N5–N10": 1.43}, "bader_charge_e": 0.07, "bader_charges_e": {"C1": 0.34, "N5": -0.75, "C6": 0.32, "N10": -0.66}, "work_function_eV": {"clean": 5.02, "with_it": 3.43}, "d_band_centre_of_the_bonded_atoms_when_clean_eV": -2.44, "largest_move_of_a_slab_atom_Å": 0.12, "wavenumbers_cm-1": "531i 71 76 108 125 190 207 262 397 432 458 513 602 639 807 856 963 1049 1067 1084 1144 1210 1265 1378 1386 1411 1429 1452 1578 2744 2989 3038 3056 3146 3299 3392", "structure_Å": "C1 0.00 0.00 2.59; H2 0.75 -0.64 3.05; H3 0.28 1.05 2.48; H4 0.19 -1.13 1.05; N5 -1.28 -0.24 3.02; C6 -1.68 -1.62 3.23; H7 -1.81 -2.13 2.25; H8 -2.63 -1.65 3.77; H9 -0.90 -2.13 3.80; N10 -2.28 0.49 2.29; H11 -3.20 0.31 2.73; H12 -2.09 1.50 2.40; Cu(s) -1.06 -1.98 -0.01; Cu(s) 1.48 -1.97 0.02; Cu(s) 0.21 0.25 0.10; Cu(s) -2.39 0.26 0.11"}}, "notes": ["In RPBE the reactant lies above the free molecule at this structure, so that method's rates here mean little.", "No barrier was sought between the gas and its adsorbed state."], "run_times": ["a search for a fragment's poses with the learned potential PET-MAD (76 atoms): 569 s on 16 vCPUs (AMD EPYC).", "a search for a step's saddles with the learned potential PET-MAD (76 atoms): 807 s on 16 vCPUs (Intel Xeon).", "rev-vdW-DF2 search for a saddle and its ends in our DFT code, with the learned potential PET-MAD choosing the steps, 2 runs (76 atoms): 833 to 1,167 s each on 16 vCPUs (AMD EPYC, Intel Xeon).", "rev-vdW-DF2 relaxation of a slab in our DFT code (64 atoms): 33 s on 16 vCPUs (AMD EPYC).", "rev-vdW-DF2 single point on a slab in our DFT code, with a search for lower electronic states, 3 runs (64 to 76 atoms): 61 to 601 s each on 16 vCPUs (AMD EPYC, Intel Xeon).", "r²SCAN+rVV10 single point on a slab in our DFT code, with a search for lower electronic states, 2 runs (64 to 76 atoms): 156 to 157 s each on 16 vCPUs (AMD EPYC).", "optB88-vdW single point on a slab in our DFT code, with a search for lower electronic states, 2 runs (64 to 76 atoms): 51 to 154 s each on 16 vCPUs (AMD EPYC, Intel Xeon).", "RPBE single point on a slab in our DFT code, with a search for lower electronic states, 2 runs (64 to 76 atoms): 42 to 62 s each on 16 vCPUs (AMD EPYC, Intel Xeon).", "searches for saddles and their ends with a learned potential, and not DFT (76 atoms): 41 s on one shared H100.", "rev-vdW-DF2 force constants of an adsorbate by finite differences in our DFT code, 2 runs (76 atoms): 628 to 790 s each on 16 vCPUs (Intel Xeon)."]}